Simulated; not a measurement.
{"series": "Loss of nPr from Mg(nPr)Z as a radical, in the gas", "what_changes": "the ligand Z, which stays", "about": "These values are gathered from the members' own records, and the series may have further members that aren't given here. A pair of members is compared in the methods that have both. The methods disagree on it if two put it in opposite orders, each by more than any stated margin, and it's otherwise too close to tell if one is within that margin. Signs are counted likewise. A percentage is null where the mean size is within the margin. Agreement between methods doesn't show that they're right.", "quantities": [{"quantity": "the reaction's enthalpy at 298 K, in kJ/mol", "methods_and_checks": ["Single points, in Gaussian bases, on PBE0-D3(BJ) structures, with shared vibrational and spin–orbit terms. CCSD(T) is in a triple-zeta basis, with MP2's correction to quadruple zeta. A member may never have been made. The check that follows covers only the members that are marked as within it. On 36 measured main-group bond enthalpies (nearly all to H, halogens or alkyls, and none of them to Ga or In), ωB97M-V is off by a mean of 10 kJ/mol (3.1%), and passes the marks that were set beforehand."], "members": [{"member": "MgCp(nPr) (Z = Cp)", "ωB97M-V": 257.4, "PBE0-D3(BJ)": 231.5, "r²SCAN-D4": 218.0, "ωB97M(2)": 242.2, "CCSD(T)": 248.1}, {"member": "Mg(nPr)2 (Z = nPr, propyl)", "ωB97M-V": 245.0, "PBE0-D3(BJ)": 220.2, "r²SCAN-D4": 209.4, "ωB97M(2)": 239.9, "CCSD(T)": 243.0}, {"member": "Mg(nPr)Cl (Z = Cl)", "ωB97M-V": 251.2, "PBE0-D3(BJ)": 227.7, "r²SCAN-D4": 214.5, "ωB97M(2)": 237.8, "CCSD(T)": 245.3}], "agreement": {"margin": 4.0, "all methods": {"on_each_member's_sign": {"agree": 3, "disagree": 0}, "on_each_pair's_order": {"agree": 0, "disagree": 0, "too_close_to_tell": 3}}, "PBE0-D3(BJ) against ωB97M-V": {"on_each_member's_sign": {"agree": 3, "disagree": 0}, "on_each_pair's_order": {"agree": 2, "disagree": 0, "too_close_to_tell": 1}, "mean_difference": -24.7, "mean_absolute_difference_as_percent_of_the_mean_size": 9.8, "mean_absolute_difference_in_changes_between_members_as_percent_of_their_mean_size": 19.4}, "r²SCAN-D4 against ωB97M-V": {"on_each_member's_sign": {"agree": 3, "disagree": 0}, "on_each_pair's_order": {"agree": 2, "disagree": 0, "too_close_to_tell": 1}, "mean_difference": -37.2, "mean_absolute_difference_as_percent_of_the_mean_size": 14.8, "mean_absolute_difference_in_changes_between_members_as_percent_of_their_mean_size": 30.6}, "ωB97M(2) against ωB97M-V": {"on_each_member's_sign": {"agree": 3, "disagree": 0}, "on_each_pair's_order": {"agree": 1, "disagree": 0, "too_close_to_tell": 2}, "mean_difference": -11.2, "mean_absolute_difference_as_percent_of_the_mean_size": 4.5, "mean_absolute_difference_in_changes_between_members_as_percent_of_their_mean_size": 81.5}, "CCSD(T) against ωB97M-V": {"on_each_member's_sign": {"agree": 3, "disagree": 0}, "on_each_pair's_order": {"agree": 1, "disagree": 0, "too_close_to_tell": 2}, "mean_difference": -5.73, "mean_absolute_difference_as_percent_of_the_mean_size": 2.3, "mean_absolute_difference_in_changes_between_members_as_percent_of_their_mean_size": 58.9}}}, {"quantity": "the length of the bond that breaks, in Å", "methods_and_checks": ["Relaxed in PBE0-D3(BJ), in the DFT code. On 33 measured gas-phase bond lengths, PBE0-D3(BJ) is off by a mean of 0.009 Å (0.5%), and passes the marks that were set beforehand."], "members": [{"member": "MgCp(nPr) (Z = Cp)", "PBE0-D3(BJ)": 2.096}, {"member": "Mg(nPr)2 (Z = nPr, propyl)", "PBE0-D3(BJ)": 2.107}, {"member": "Mg(nPr)Cl (Z = Cl)", "PBE0-D3(BJ)": 2.086}]}]}